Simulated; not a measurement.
{"formula": "La3GdCu2O8", "space_group": "P4mm", "property": "refractive index and optical absorption", "method": {"name": "r²SCAN by independent particles, moved to HSE06's gap, without excitons, local fields, phonons or spin–orbit coupling", "program": "dft", "known_error": "We have no test on magnets, and in our tests on 54 other crystals with direct gaps over 1.2 eV, it missed the refractive index measured below the gap by 3% on average."}, "notes": ["The onsets share the error of HSE06's gap. In our tests on 44 magnetic insulators of 3d metals, HSE06 missed the measured gap, mostly an edge of absorption, by 0.7 eV on average, and was usually too wide.", "The remaining notes are on the crystal's structure and ground state.", "r²SCAN can choose the wrong magnetic order, or give one to a crystal that really has none."], "caution": "Some of these results are doubtful; see the notes after them.", "values": {"refractive_index_at_long_wavelengths": 2.27, "electronic_permittivity": 5.14, "refractive_index_at_589_nm": 2.45, "refractive_index_at_589_nm_by_polarisation": {"across c": 2.64, "along c": 2.02}, "birefringence_at_long_wavelengths": 0.416, "birefringence_at_589_nm": 0.627, "abbe_number": null, "onset_of_direct_absorption_at_1_per_μm_eV": 3.03, "onset_above_band_gap_eV": 0.86, "onset_of_direct_absorption_at_10_per_μm_eV": 3.12, "direct_absorption_at_589_nm_per_μm": 0, "efficiency_of_an_ideal_solar_cell_0.5_μm_thick_by_direct_absorption_percent": 3.5}, "structure": {"cell": {"a": 3.962, "c": 12.438}, "sites": [["La", "1a", 0, 0, 0], ["La", "1a", 0, 0, 0.3019], ["La", "1b", 0.5, 0.5, 0.5097], ["Gd", "1b", 0.5, 0.5, 0.8026], ["Cu", "1a", 0, 0, 0.663], ["Cu", "1b", 0.5, 0.5, 0.1508], ["O", "2c", 0.5, 0, 0.1506], ["O", "2c", 0.5, 0, 0.4055], ["O", "2c", 0.5, 0, 0.661], ["O", "2c", 0.5, 0, 0.896]], "relaxed_in": "r²SCAN", "starting_structure": "a guess, made by putting other elements into another crystal's structure, and relaxing or resizing it with learned potentials"}, "ground_state": {"method": "r²SCAN", "program": "dft", "energy_above_hull_meV_per_atom": 6, "magnetic_order": "antiferromagnetic", "kind_of_order_is_decided_in_this_method": false}, "notes_on_the_results": {"notes": ["Every transition is moved up by 1.97 eV, which makes the least direct gap 2.61 eV, as in HSE06. The band gap in HSE06 is 2.18 eV, and without phonons nothing is absorbed between the two.", "The transition across r²SCAN's least direct gap is forbidden or nearly so: its Kane energy 2|p|²/m is under 0.01 eV. The first transition at that point whose mean Kane energy is 1 eV or more lies 3.00 eV higher.", "Direct absorption that is under 1 per μm, but can still matter in a thick piece, begins at the least direct gap of 2.61 eV.", "Some polarisation reaches 1 per μm at 3.02 eV, and at 3.54 eV all of them do, a spread of 0.52 eV. By axis, it is first reached at 3.03 eV across c and 3.54 eV along c.", "Up to 10 eV, the mean ε₂, smoothed by 0.1 eV, has peaks of 11 at 3.3 eV and 4.9 at 8.3 eV.", "The mean index rises by 0.2268 from 656 to 486 nm, for an Abbe number of 6.4, which doesn't count, since the crystal absorbs at or near those wavelengths.", "Sunlight (AM1.5G) offers 11.0 mA/cm² above the band gap of 2.18 eV, of which a film 500 nm thick on a mirror, with no reflection at its front, absorbs 2.1 by direct transitions. With only the radiative loss of a perfect absorber with that gap, a film's efficiency would be 3.5%. With so indirect a gap a real film also absorbs with a phonon's help, as silicon does, and could be far more efficient. That is as uncertain as the absorption near the edge.", "The shift exceeds the gap that it corrects, so the strength of the absorption near the edge is uncertain. Where that absorption is strong, the index is uncertain too, even at long wavelengths. In a magnet one shift for all transitions is crude, and those within an ion's own shell, which colour many such crystals, are missing. r²SCAN misplaces the f levels of La and Gd, so the transitions from or to them are unreliable.", "The order of its spins splits polarisations that the given structure makes alike, so the spread of the onsets is unsure, and the birefringence may owe something to that order.", "The remaining notes are on the crystal's structure and ground state.", "The magnetic order is undecided, since the states that were compared may fill their orbitals differently.", "Without a U, the gap in r²SCAN of a compound with moments on an open d shell can be several times too narrow."]}, "run_times": {"this_property": ["HSE06 single point with band energies (28 atoms, 16 k-points, bands at 4 k-points, spin-polarised): 1.9 min on 16 vCPUs (Intel Xeon).", "r²SCAN single point with independent-particle optics (28 atoms, 100 k-points, 50-point k-mesh for the optics, 317 bands, k·p interpolation between the k-points, spin-polarised): 85 s on 16 vCPUs (AMD EPYC).", "r²SCAN single point with independent-particle optics (28 atoms, 100 k-points, 1 k-point for the optics, 132 empty bands, spin-polarised): 7.7 min on 32 vCPUs (Intel Xeon).", "Together these used 5.0 vCPU-hours."]}}